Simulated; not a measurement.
{"formula": "SrO2", "space_group": "P4_2/mnm", "property": "relaxed structure and formation energy", "method": {"name": "r²SCAN", "program": "our DFT code", "known_error": "On oxides and halides in our tests, it missed measured formation enthalpies by 0.07 eV per atom and volumes by 1% on average. Its competing phases and elements may have used any of our builds. Put on one zero, their energies agreed within 0.13 meV per atom in nine of ten, but about one magnetic run in fifty ended in another state."}, "notes": ["The hull is built from a list of measured and predicted phases of these elements, in the same method. Most of those were relaxed by a learned potential and then loosely by DFT, which in a few left the potential's cell as it was.", "The formation energy is relative to fcc Sr (ferromagnetic in r²SCAN, unlike the real metal; the moments lower that metal by about 8 meV per Sr atom) and O₂ molecules.", "The gap in r²SCAN is typically 20 to 30% too narrow, by our tests."], "caution": "Some of these results are doubtful; see the notes after them.", "values": {"formation_energy_eV_per_atom": -2.014, "energy_above_hull_meV_per_atom": 84, "cohesive_energy_eV_per_atom": 4.51, "band_gap_eV": 4.09, "gap_is_direct": false, "least_direct_gap_eV": 4.27, "density_g_per_cm3": 4.34, "volume_Å3_per_atom": 15.25, "magnetic_order": "none", "dimensions_of_bonding": 3, "is_polar": false, "nearest_neighbours_Å": {"O–O": 1.46, "Sr–O": 2.34}, "neighbours": {"Sr": "10 O (2 at 2.34, 4 at 2.54 and 4 at 3.15 Å)", "O": "1 O at 1.46 Å and 5 Sr (1 at 2.34, 2 at 2.54 and 2 at 3.15 Å)"}, "shortest_distances_of_other_pairs_Å": {"Sr–Sr": 3.91}, "lowest_mixture_of_other_formulas": [{"formula": "SrO", "space_group": "Fm-3m", "share_of_atoms": 0.667, "formation_energy_eV_per_atom": -2.976, "structure_is_from": "the Materials Project"}, {"formula": "O2", "space_group": "C2/m", "share_of_atoms": 0.333, "formation_energy_eV_per_atom": -0.028, "structure_is_from": "the Materials Project"}], "energy_above_that_mixture_meV_per_atom": -20}, "measured": ["Measured on SrO2 (I4/mmm): density 4.78 g/cm³.", "Measured on SrO2 (tetragonal, I4/mmm): density 4.78 g/cm³ (298 K).", "Measured on SrO2 (I4/mmm): formation enthalpy -633.6 kJ/mol (298 K, Kubaschewski thermochemical tables).", "Measured on SrO2 (I4/mmm): formation enthalpy -153.6 kcal/mol (298 K).", "Measured on SrO2 (I4/mmm): volume 13.76 Å³/atom (diffraction)."], "structure": {"cell": {"a": 4.335, "c": 4.87}, "sites": [["Sr", "2a", 0, 0, 0], ["O", "4f", 0.381, 0.381, 0]], "relaxed_in": "r²SCAN", "before_relaxation": {"source": "a calculated one from the Open Quantum Materials Database", "space_group": "P4_2/mnm", "cell": {"a": 4.33, "c": 4.798}, "sites": [["Sr", "2a", 0, 0, 0], ["O", "4f", 0.38, 0.38, 0]]}}, "repeats": [{"of": "relaxation and ground state", "report": ["VASP relaxed SrO₂ again in r²SCAN, from our DFT code's structure but with its own starting spins, with VASP's own PAW files and energies of the elements. Our DFT code's values are in brackets.", "It has space group P4_2/mnm, with a = 4.338 Å (4.335 Å), c = 4.868 Å (4.870 Å), and no atom shifted by more than 0.003 Å within the cell.", "Formation energy: −2.017 eV per atom (−2.014).", "Volume: 15.27 Å³ per atom (15.25).", "Gap: 4.02 eV (4.09)."], "run_times": {"this_calculation": ["The learned potential PET-OMat, finite-difference Hessian to precondition DFT's relaxation (6 atoms): 18 s on 4 vCPUs (AMD EPYC)."]}}], "notes_on_the_results": {"notes": ["A learned potential took the relaxation's first steps, and DFT finished it. Its relaxation looked for no distortion of lower symmetry, except any that an order of spins or orbitals brings. A separate calculation of its harmonic phonons, in the same method, gave an imaginary mode. That may mean that the crystal would distort at 0 K. These values are for the structure as given.", "Through its 10 O, Sr shares faces with 8 Sr, and edges with 8 Sr.", "The crystal lies 84 meV per atom above another structure of this formula, one from OQMD in space group C2/c. That structure has a formation energy of −2.097 eV per atom and 14.6 Å³ per atom, and is listed with 6 atoms in its primitive cell. On its own mesh of k-points, that structure's gap is 3.7 eV in r²SCAN.", "Another structure of this formula, a measured one (COD 1010114) in space group I4/mmm, lies 74 meV per atom below the crystal.", "No moments survive from a start with parallel spins.", "The band gap is indirect, from A to a point near k = (0.25, 0.25, 0.01). The least direct gap lies at a point near k = (0.26, 0.26, 0). Here k is in the reciprocal axes of the conventional cell."]}, "run_times": {"relaxation_and_ground_state": ["The learned potential PET-MAD, first guess at the structure, which DFT may not use (6 atoms): 16 s on 4 vCPUs (AMD EPYC).", "Our DFT code, r²SCAN single point, 2 runs (6 atoms): 6 s (96 k-points, spin-polarised) and 7 s (392 k-points) on 4 vCPUs (AMD EPYC).", "Our DFT code, r²SCAN relaxation (6 atoms, 96 k-points, 5 steps): 6 s on 4 vCPUs (AMD EPYC).", "Our DFT code, r²SCAN single point with band energies, 4 runs (6 atoms, 96 k-points): from 4 s (bands at 21 k-points) to 8 s (bands at 90 k-points) on 4 vCPUs (AMD EPYC), summing to 24 s.", "Together these used 3.9 vCPU-minutes."]}}